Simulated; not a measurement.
{"formula": "C28H28Cu2I2N6S2", "space_group": "P-1", "property": "surface energy and band edges", "of": {"face": "(0 0 1)", "terminations": ["2 H (out of CH2), with half a plane of H at 0.33 Å, N at 0.81 Å, C at 0.91 Å, C at 0.99 Å, C at 1.18 Å, S (out of HS) at 1.76 Å and CH at 1.94 Å beneath it as cut", "H (out of HS), with C at 1.08 Å, H at 1.30 Å, half a plane of H at 1.41 Å, C (out of CH2) at 1.77 Å and NI at 2.36 Å beneath it as cut"]}, "method": {"name": "r²SCAN+rVV10 on a slab, with HSE06 for the band edges that are marked so", "program": "dft", "known_error": "In our tests on ten faces, ionisation energies were on average 0.4 eV off in HSE06 and 0.8 in r²SCAN, and up to 1.1 and 1.7 too low (MgO), and seven faces' affinities 0.3 and 0.4 eV off on average, and up to 0.9 and 1.2; the surface energy is untested."}, "notes": ["The band edges are the crystal's own, and leave out the face's states in the gap, which either side may hold.", "Layers, chains or molecules can stay where the learned potential left them, with forces under the limit, so the outer atoms' moves are unsure.", "The cut isn't flat, but goes round some atoms.", "The cut breaks 1.4 N–Cu (2.03 Å) bonds per nm², for the two new faces together.", "The slab's two sides differ, so its energy and stress are their means, and any pair of numbers is in the order of the terminations.", "The slab is bare and stoichiometric. A learned potential (PET-OMat) chose its cut and starting positions, from which r²SCAN+rVV10 relaxed it, with its middle held. A reconstruction may have been missed.", "The values leave out spin–orbit coupling.", "The remaining notes are on the crystal's structure and ground state.", "r²SCAN binds monovalent Cu in halides too weakly against divalent Cu and the metal, by 0.3 to 0.5 eV for each Cu atom in our tests against measurement. So it makes the real CuCl, CuBr and CuI unstable, and halides with less Cu too stable.", "r²SCAN+rVV10 puts Cu's and Ag's filled d levels too high, so such a compound's gap is typically 0.6 to 1.1 eV too narrow, and can close."], "caution": "Some of these results are doubtful; see the notes after them.", "structure": {"cell": {"a": 7.71, "b": 9.635, "c": 11.498, "alpha": 109.51, "beta": 90.87, "gamma": 111.28}, "sites": [["N", "2i", 0.0986, 0.2849, 0.086], ["N", "2i", 0.1796, 0.4381, 0.3048], ["N", "2i", 0.2844, 0.7036, 0.5712], ["H", "2i", -0.0143, 0.8523, 0.1371], ["H", "2i", 0.0202, 0.5686, 0.3807], ["H", "2i", 0.0047, 0.8686, 0.6662], ["H", "2i", 0.1841, 0.5157, 0.8157], ["H", "2i", 0.1656, 0.949, 0.3494], ["H", "2i", 0.204, 0.9635, 0.7876], ["H", "2i", 0.2115, 0.0223, 0.6557], ["H", "2i", 0.2064, 0.0304, 0.0316], ["H", "2i", 0.318, 0.5798, 0.9895], ["H", "2i", 0.3727, 0.1881, -0.0045], ["H", "2i", 0.3652, 0.8467, 0.8978], ["H", "2i", 0.4193, 0.8571, 0.3798], ["H", "2i", 0.4668, 0.9903, 0.1284], ["H", "2i", 0.4934, 0.6733, 0.2], ["Cu", "2i", 0.3583, 0.5341, 0.4678], ["C", "2i", 0.0405, 0.4878, 0.2955], ["C", "2i", 0.0361, 0.6598, 0.9229], ["C", "2i", 0.0734, 0.5595, 0.8158], ["C", "2i", 0.0978, 0.8145, 0.1519], ["C", "2i", 0.1402, 0.7118, 0.0485], ["C", "2i", 0.1587, 0.921, 0.687], ["C", "2i", 0.1979, 0.3338, 0.1974], ["C", "2i", 0.198, 0.8677, 0.2703], ["C", "2i", 0.2298, 0.8013, 0.6225], ["C", "2i", 0.284, 0.6614, 0.0674], ["C", "2i", 0.3417, 0.818, 0.2874], ["C", "2i", 0.3487, 0.1237, 0.0597], ["C", "2i", 0.3838, 0.7143, 0.1856], ["C", "2i", 0.4968, 0.0552, 0.0643], ["S", "2i", 0.3696, 0.2622, 0.2161], ["I", "2i", 0.2949, 0.3095, 0.5638]], "relaxed_in": "r²SCAN+rVV10", "starting_structure": "a measured one from the Crystallography Open Database", "slab": {"atoms": 204, "thickness_A": 32.1, "surface_cell": {"a": 7.71, "b": 9.64, "gamma": 111.3}}}, "values": {"mean_surface_energy_J_per_m2": 0.17, "ionisation_energy_eV": [4.33, 4.91], "electron_affinity_eV": [2.87, 3.45], "ionisation_energy_hse06_eV": [5.01, 5.69], "electron_affinity_hse06_eV": [2.5, 3.19], "filled_surface_states_above_valence_top_eV": 0.32, "mean_tensile_surface_stress_averaged_over_directions_N_per_m": 0.0, "outer_atoms_move_out_from_slab_middle_A": [{"H": 0.02}, {"H": 0.02}]}, "ground_state": {"method": "r²SCAN+rVV10", "program": "dft", "energy_above_hull_meV_per_atom": 207, "magnetic_order": "none"}, "notes_on_the_results": {"notes": ["Relaxing moves Cu atoms by up to 1.5 Å, so the values are of a face that has rearranged, and may no longer end as it was cut.", "The remaining notes are on the crystal's structure and ground state.", "Its volume ends 5% smaller than in the measured structure from which it began. The calculation leaves out thermal and zero-point expansion."]}, "run_times": {"this_property": ["The learned potential PET-OMat, first guess at the structure, which DFT may not use (68 atoms): 37 s on 4 vCPUs (AMD EPYC).", "The learned potential PET-OMat, screening and relaxations of candidate slabs, 6 runs: from 8 s (at most 128 atoms) to 23 min (at most 200 atoms, 9 faces) on 16 vCPUs, summing to 36 min.", "r²SCAN+rVV10 relaxation in a fixed cell, 5 runs (6 k-points, cell with vacuum): from 2.7 min (136 atoms, 17 steps) to 7.9 min (204 atoms, 20 steps) on 16 vCPUs, summing to 26 min.", "r²SCAN+rVV10 single point, 12 runs: from 10 s (68 atoms, 3×3×3 k-mesh) to 2.5 min (204 atoms, 9 k-points, cell with vacuum) on 16 vCPUs, summing to 8.4 min.", "r²SCAN+rVV10 single point with band energies, 4 runs: from 17 s (68 atoms, 12 k-points, bands at 1 k-point) to 4.6 min (204 atoms, 9 k-points, bands at 17 k-points, cell with vacuum) on 16 vCPUs, summing to 6.6 min.", "HSE06 single point with band energies (68 atoms, 12 k-points, bands at 1 k-point): 33 s on 32 vCPUs (Intel Xeon).", "HSE06 single point, 2 runs (136 atoms, cell with vacuum): 2.2 min (2 k-points) and 6.2 min (4 k-points) on 16 vCPUs (Intel Xeon).", "Together these used 23 vCPU-hours.", "These runs were for 3 cuts of its faces together."]}}